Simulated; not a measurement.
{"step": "BH3* → BH2* + H*", "covered_by": "(Cp)*, 4 in the cell, or 2.3 a nm²", "abbreviations": {"Cp": "cyclopentadienyl, C5H5"}, "face": "Mo(110)", "about": "Part of a network of reactions for the thermal atomic layer deposition of Mo on itself. The slab was cut from the crystal at rev-vdW-DF2's lattice (a = 3.149 Å), and is 6.7 Å thick, with its lowest 50% of atoms held. In rev-vdW-DF2's tests of this slab with Cl, CO and an adatom, a finer k-mesh than the energies' moved an energy of adsorption by up to 0.03 eV (1.5%), a wider cell (where the site was the same) by 0.02 eV (0.8%), and more held layers by 0.02 eV (0.9%), where the percentages are of those energies' mean size. ", "method": "Plane-wave PAW DFT in our DFT code. rev-vdW-DF2 made the structures and vibrations, from starts that learned potentials proposed, and r²SCAN+rVV10, optB88-vdW and RPBE are single points on those structures. optB88-vdW is close kin to rev-vdW-DF2, so their agreement shows little. RPBE has no dispersion, so it binds large fragments too weakly, to the slab and to each other. A star marks what is adsorbed. Energies are electronic, with no zero-point energy unless they say so. PET-MAD ran with D3 dispersion. The slab is Mo100, with its lowest 50 atoms held, in a cell of 1.75 nm² by 22.5 Å, with a dipole correction. Its k-mesh is 2×2 shifted for structures and 3×3 for energies, which are extrapolated from a Gaussian smearing of 0.2 eV. Each energy had a search for lower electronic states. rev-vdW-DF2's also tested for a magnet, and the other methods have spin only where it found one. In a bond or a structure the slab's atoms are marked (s) and the layer's (l), and z is from the slab's highest atom under the layer alone. Atoms count as bonded within 1.22 times the sum of their covalent radii plus 0.1 Å, and hollows of different stacking aren't told apart. Wavenumbers are with the slab held still, so by the reduced mass the stretch of a bond to one of its atoms is too low, by up to about half where that atom is much the lighter. The layer is held still too, so the stretch of a heavy atom's bond to one of its light atoms can be several times too low. The layer's copies are spectators, and whatever the equation names is added to them. Every structure has that same count, which stay whole on the slab but are arranged anew, and its energy is taken against the layer alone, as its own search arranged it, which needn't be the lowest way. What is added can squeeze the spectators into the rest of a small cell, which can cost more than on a wide face at this coverage. Only a metal atom that is added, bare or in a complex, may bond to spectators, and not if one of its ligands is their like. Any other bond to one counts as another species, and so as another step. Whether such a layer would form, or last at a process's temperature, isn't tested here. Each reactant and product is at its lowest found, in a cell of its own with the whole layer.", "the_layer_alone_in_rev-vdW-DF2": {"copies_by_their_bonds": {"C to 1 Mo; C to 2 Mo (×4)": 4}}, "search": "The learned potential PET-MAD began 18 scans and 40 guesses with the bonds half made, tried tops in 64 further arrangements of the spectators, and refined the lowest. DFT tried 3 of its lowest paths, and a lower one may exist. Moves between sites, of the spectators too, are taken to be faster than the step.", "known_errors": ["Against 15 barriers of small molecules on Ru, Rh, Ir and NiAl, derived from measurements (three are those of functionals that match molecular beams, one of them RPBE), the mean absolute error was 0.41 eV (46% of the mean size) in rev-vdW-DF2, 0.50 (55%) in r²SCAN+rVV10, 0.35 (39%) in optB88-vdW and 0.16 (18%) in RPBE. On average rev-vdW-DF2 put the 7 from the gas 0.56 eV (77%) too low, the 5 splittings on the surface 0.29 eV (31%) too low and the 3 recombinations 0.28 eV (22%) too high. In rev-vdW-DF2, 29 differences between them of over 0.2 eV (0.87 on average) were 58% off, and 86% had the right sign. So rev-vdW-DF2 missed our pass mark (0.2 eV and 25%, with differences under 50% off and 85% right in sign). RPBE met it. Trends between faces are barely tested. No measured case had a halogen, a precursor or a large ligand, or was on Mo or a silicide.", "That check is of clean faces. Among spectators only two values were checked, water's binding among O on Ru and CO's barrier to burning among O on Rh (with 0.44 of a layer, against the measured 0.5), and the mean absolute error was 0.18 eV (20% of the mean size) in rev-vdW-DF2, 0.33 (37%) in r²SCAN+rVV10, 0.18 (21%) in optB88-vdW and 0.27 (30%) in RPBE. These are too few for a pass.", "A lower arrangement may exist. A fragment that is no step's reactant has seldom had such a start.", "Of 161 random states and tops on covered faces, a search twice as long from another seed found one lower by over 0.1 eV for 29 (18%), by 1.12 eV at most, and only a higher one for 25. It found one for 1 of the 2 that had none.", "In 14 random cases with no spin in the narrower cells, VASP's r²SCAN+rVV10 gave the saddles' heights over their two ends within 0.008 eV of this program's on average (1.0% of their mean size), and 0.04 eV at worst."], "outcome": "The top is a saddle that was converged on DFT's forces, with a negative curvature along its mode. DFT relaxations from its two sides gave the structures before and after it. Those could stop at 0.05 eV/Å, so either may be a shelf and no true minimum.", "top_above_the_reactants_eV": {"covered": {"rev-vdW-DF2": 0.53, "r²SCAN+rVV10": 0.53, "optB88-vdW": 0.56, "RPBE": 0.51, "range": "0.05 eV, 9% of their mean size (0.03 eV without RPBE)"}, "clean": {"rev-vdW-DF2": 0.4, "r²SCAN+rVV10": 0.36, "optB88-vdW": 0.42, "RPBE": 0.35}}, "top_above_the_free_molecule_eV": {"covered": {"rev-vdW-DF2": -2.63, "r²SCAN+rVV10": -2.86, "optB88-vdW": -2.48, "RPBE": -1.87, "range": "0.99 eV, 40% of their mean size (0.38 eV without RPBE)", "signs": "agree"}, "clean": {"rev-vdW-DF2": -2.57, "r²SCAN+rVV10": -2.82, "optB88-vdW": -2.39, "RPBE": -2.09}}, "top_above_the_products_eV": {"covered": {"rev-vdW-DF2": 0.59, "r²SCAN+rVV10": 0.75, "optB88-vdW": 0.58, "RPBE": 0.55, "range": "0.20 eV, 32% of their mean size (0.17 eV without RPBE)"}, "clean": {"rev-vdW-DF2": 0.59, "r²SCAN+rVV10": 0.65, "optB88-vdW": 0.59, "RPBE": 0.55}}, "reaction_energy_eV": {"covered": {"rev-vdW-DF2": -0.05, "r²SCAN+rVV10": -0.22, "optB88-vdW": -0.02, "RPBE": -0.05, "range": "0.20 eV, of values near zero (0.20 eV without RPBE)", "signs": "too near zero to tell"}, "clean": {"rev-vdW-DF2": -0.2, "r²SCAN+rVV10": -0.29, "optB88-vdW": -0.17, "RPBE": -0.19}}, "rise_of_the_top_from_the_clean_face_eV": {"rev-vdW-DF2": -0.06, "r²SCAN+rVV10": -0.04, "optB88-vdW": -0.09, "RPBE": 0.22, "range": "0.31 eV, 302% of their mean size (0.05 eV without RPBE)", "signs": "differ, but only by RPBE's"}, "rates": {"about": "By transition-state theory, at kT/h over the highest in free energy of the top and the two sides, with no tunnelling, diffusion or count of equivalent paths. Where two fragments meet, a constant is per site, and is to be multiplied by both coverages. The adsorbate's atoms vibrate harmonically on a rigid slab, with imaginary modes and those under 50 cm⁻¹ raised to that, which understates the entropy of what is loosely bound. They leave out the layer's own vibrations and the entropy of its arrangements.", "°C": [200, 300, 400], "forward": {"rev-vdW-DF2_zero_point_change_to_the_top_eV": -0.09, "rev-vdW-DF2_prefactor_over_the_top_at_300_°C_per_s": "1.9e+13", "log10_rate_constant_per_s": {"rev-vdW-DF2": [8.5, 9.4, 10.0], "r²SCAN+rVV10": [8.5, 9.4, 10.1], "optB88-vdW": [8.2, 9.1, 9.8], "RPBE": [8.7, 9.6, 10.2], "range": [0.5, 0.5, 0.4], "range_without_RPBE": [0.3, 0.3, 0.3]}}, "backward": {"rev-vdW-DF2_zero_point_change_to_the_top_eV": 0.01, "rev-vdW-DF2_prefactor_over_the_top_at_300_°C_per_s": "7.4e+12", "log10_rate_constant_per_s": {"rev-vdW-DF2": [6.5, 7.6, 8.4], "r²SCAN+rVV10": [4.7, 6.2, 7.2], "optB88-vdW": [6.5, 7.7, 8.5], "RPBE": [6.8, 7.9, 8.6], "range": [2.1, 1.7, 1.4], "range_without_RPBE": [1.8, 1.5, 1.3]}}, "from_the_gas": {"about": "Of an ideal gas that is trapped at every collision, and then either leaves or takes this step, on 15 sites a nm². It assumes a free way to where the path begins, which may be a ready hole in the layer, so the real chance may be orders of magnitude lower.", "collisions_per_site_and_s_at_10_Pa": [22000.0, 20000.0, 18000.0], "log10_chance_per_collision_if_the_way_in_is_free": {"rev-vdW-DF2": [0.0, 0.0, 0.0], "r²SCAN+rVV10": [0.0, 0.0, 0.0], "optB88-vdW": [0.0, 0.0, 0.0], "RPBE": [0.0, 0.0, 0.0], "range": [0.0, 0.0, 0.0], "range_without_RPBE": [0.0, 0.0, 0.0]}}}, "in_rev-vdW-DF2": {"apart": {"BH3*": "B to 3 Mo; H to 1 Mo (×3)", "BH2*": "B to 4 Mo; H to 1 Mo", "H*": "H to 3 Mo"}, "along_the_path": {"before": {"eV_against_the_top_on_the_structures_mesh": -0.12, "parting_B1–H2_Å": 1.37, "bonded": "B to 3 Mo; H to 1 Mo (×2)"}, "top": {"eV_against_the_top_on_the_structures_mesh": 0.0, "parting_B1–H2_Å": 1.85, "bonded": "B to 3 Mo; H to 2 Mo; H to 1 Mo"}, "after": {"eV_against_the_top_on_the_structures_mesh": -0.27, "parting_B1–H2_Å": 2.57, "bonded": "B to 4 Mo; H to 3 Mo; H to 1 Mo"}}, "at_the_top": {"bonds_to_the_slab_Å": {"B1–Mo(s)": [2.25, 2.31, 2.53], "H2–Mo(s)": [1.91, 1.96], "H3–Mo(s)": [1.9]}, "own_bonds_Å": {"B1–H3": 1.29, "B1–H4": 1.21}, "bader_charge_e": -0.94, "bader_charges_e": {"B1": 0.55, "H2": -0.37, "H3": -0.54, "H4": -0.57}, "work_function_eV": {"the_layer_alone": 3.47, "with_it": 3.66}, "wavenumbers_cm-1": "613i 209 338 377 471 634 717 1051 1274 1393 1916 2441", "to_the_nearest_spectators_Å": ["H3–H(l) 2.39", "H2–H(l) 2.57", "B1–C(l) 3.18"], "structure_Å": "B1 0.00 0.00 1.52; H2 -0.50 1.76 1.23; H3 -1.07 -0.70 1.70; H4 0.37 0.24 2.65; Mo(s) -0.99 -1.15 -0.14; Mo(s) 1.71 -1.12 0.03; Mo(s) 0.81 1.41 -0.12; Mo(s) -1.93 1.47 -0.09; H(l) -3.23 -0.40 2.68; H(l) 1.15 3.28 2.49; C(l) 2.10 -2.31 2.10"}}, "notes": ["Some of the clean face's values are from a cell of another width."], "doubts": ["The barrier to getting through the layer from the gas has no estimate here, and may be what limits this step."], "run_times": ["a search for a fragment's layers with the learned potential PET-MAD (190 atoms): 2,971 s on 16 vCPUs (AMD EPYC).", "anneals by molecular dynamics, and relaxations with a learned potential, and not DFT (140 atoms): 164 s on one shared H100.", "relaxations with a learned potential, and not DFT (140 atoms): 1 s on one shared H100.", "rev-vdW-DF2 relaxation of a slab in our DFT code, 4 runs (140 atoms): 162 to 389 s each on 16 vCPUs (AMD EPYC).", "rev-vdW-DF2 single point on a slab in our DFT code, with a search for lower electronic states, 4 runs (140 to 144 atoms): 57 to 606 s each on 16 vCPUs (AMD EPYC).", "a search for a fragment's poses with the learned potential PET-MAD (104 atoms): 94 s on 16 vCPUs (AMD EPYC).", "a search for a step's saddles with the learned potential PET-MAD, 2 runs (104 to 144 atoms): 307 to 1,330 s each on 16 vCPUs (Intel Xeon).", "a search for a fragment's poses among spectators with the learned potential PET-MAD (144 atoms): 508 s on 16 vCPUs (Intel Xeon).", "rev-vdW-DF2 search for a saddle and its ends in our DFT code, with the learned potential PET-MAD choosing the steps (144 atoms): 1,621 s on 16 vCPUs (AMD EPYC).", "r²SCAN+rVV10 single point on a slab in our DFT code, with a search for lower electronic states, 2 runs (140 to 144 atoms): 403 to 674 s each on 16 vCPUs (Intel Xeon).", "optB88-vdW single point on a slab in our DFT code, with a search for lower electronic states, 2 runs (140 to 144 atoms): 139 to 163 s each on 16 vCPUs (AMD EPYC, Intel Xeon).", "RPBE single point on a slab in our DFT code, with a search for lower electronic states, 2 runs (140 to 144 atoms): 93 to 168 s each on 16 vCPUs (AMD EPYC, Intel Xeon).", "rev-vdW-DF2 force constants of an adsorbate by finite differences in our DFT code (144 atoms): 824 s on 16 vCPUs (AMD EPYC)."]}